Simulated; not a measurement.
{"formula": "AgTe", "space_group": "Pnma", "property": "relaxed structure and ground state", "method": {"name": "PBEsol", "program": "dft", "in_general": "The crystal is relaxed with density functional theory in a plane-wave PAW code, using PBEsol, a GGA functional, with spin. DFT starts from a learned potential's guess (PET-MAD or PET-OMat) where that lies near the starting structure, and from the starting structure too where the guess goes far. A few collinear magnetic orders are tried wherever a moment survives, and the relaxation keeps the starting symmetry unless such an order lowers it. All this is at 0 K, for perfectly ordered crystals, without zero-point energy, spin–orbit coupling, a Hubbard U or long-range dispersion forces.", "caveats": ["Spin–orbit coupling, which is left out, may narrow or close this gap. In our tests on 257 tellurides, pooled over methods from PBE and r²SCAN to hybrids and G₀W₀, it took 0.2 eV off the gap in the median, and up to 0.6."]}, "values": {"volume_Å3_per_atom": 25.12, "density_g_per_cm3": 7.78, "formation_energy_eV_per_atom": -0.015, "band_gap_eV": 0.33, "least_direct_gap_eV": 0.35, "magnetic_order": "none"}, "structure": {"cell": {"a": 19.543, "b": 8.862, "c": 4.642}, "sites": [["Ag", "4c", 0.0588, 0.25, 0.2199], ["Ag", "4c", 0.3437, 0.25, 0.2218], ["Ag", "8d", 0.0697, -0.0012, 0.5987], ["Te", "4c", 0.2439, 0.25, 0.7968], ["Te", "4c", 0.4771, 0.25, 0.787], ["Te", "8d", 0.1578, 0.0221, 0.065]], "relaxed_in": "PBEsol", "starting_structure": "a measured one from the Crystallography Open Database", "before_relaxation": {"space_group": "Pnma", "cell": {"a": 20.1, "b": 8.882, "c": 4.614}, "sites": [["Ag", "4c", 0.0513, 0.25, 0.1669], ["Ag", "4c", 0.3442, 0.25, 0.2433], ["Ag", "8d", 0.0656, 0.0201, 0.6499], ["Te", "4c", 0.2368, 0.25, 0.851], ["Te", "4c", 0.4664, 0.25, 0.8417], ["Te", "8d", 0.1578, 0.0228, 0.0999]]}}, "measured": ["Measured at an unlisted temperature: a = 20.100 Å, b = 8.882 Å and c = 4.614 Å (Bindi et al., American Mineralogist 89, 1043, 2004; COD 9003495). The relaxed volume is 2.4% smaller. In the measured cell, the relaxed fractional coordinates put the farthest atom 0.33 Å from its measured place. One Ag atom's 2 nearest Ag in the measured crystal lie at a mean of 3.04 Å, and in the relaxed one the same atoms lie at a mean of 2.84 Å. Either the calculation or the measurement may be at fault, since published coordinates are often much less sure than the cell."], "notes_on_the_results": {"notes": ["Relaxed AgTe: space group Pnma, 32 atoms in the primitive cell, 25.12 Å³ per atom, 7.78 g/cm³", "Neighbours: Ag1 has 4 Te (1 at 2.79, 1 at 2.84 and 2 at 2.89 Å) and 4 Ag (2 at 2.84 and 2 at 3.45 Å). Ag2 has 6 Te (3 at 2.77 to 2.89 and 3 at 3.30 to 3.70 Å) and 2 Ag at 2.84 Å [2 more Te at 3.89 Å]. Ag3 has 4 Te at 2.77 to 3.02 Å and 4 Ag (2 at 2.84, 1 at 2.88 and 1 at 3.45 Å). Te1 has 2 Ag at 2.77 and 3.31 Å and 4 Te (2 at 2.91 and 2 at 3.27 Å). Te2 has 8 Ag (6 at 2.79 to 2.92, 1 at 3.30 and 1 at 3.70 Å). Te3 has 4 Ag (1 at 2.77, 2 at 2.89 and 1 at 3.02 Å) and 2 Te at 2.91 and 3.27 Å.", "Formation energy: −0.015 eV per atom, from fcc Ag (space group Fm-3m) and trigonal Te (space group P3_121).", "Magnetism: no moments survive from a start with parallel spins.", "Band gap (PBEsol): 0.33 eV, indirect, from a point near k = (0, 0, 0.33) to Γ. The least direct gap is 0.35 eV, at Γ. Spin–orbit coupling, which is left out, may narrow or close this gap. In our tests on 257 tellurides, pooled over methods from PBE and r²SCAN to hybrids and G₀W₀, it took 0.2 eV off the gap in the median, and up to 0.6. Here k is in the reciprocal axes of the conventional cell."]}, "run_times": {"this_calculation": ["The learned potential PET-MAD, first guess at the structure, which DFT may not use (32 atoms): 17 s on 4 vCPUs (Intel Xeon).", "PBEsol single point, 4 runs (32 atoms): from 24 s (16 k-points, light settings) to 77 s (12 k-points, spin-polarised) on 4 vCPUs (Intel Xeon), summing to 3.6 min.", "PBEsol single point (32 atoms, 64 k-points): 18 s on 16 vCPUs (AMD EPYC).", "PBEsol relaxation (32 atoms, 24 k-points, 9 steps): 34 s on 16 vCPUs (AMD EPYC).", "PBEsol single point with band energies, 2 runs (32 atoms, 30 k-points): 30 s (bands at 52 k-points) and 71 s (bands at 34 k-points) on 16 vCPUs.", "Together these used 56 vCPU-minutes."]}}